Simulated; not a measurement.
{"material": "amorphous Al₅₈Si₂₉B₁₃ oxide", "family": "silicate glasses and oxynitrides", "design": {"base": "Al", "second": "B", "second_percent": 13, "third": "Si", "third_percent": 29, "fourth": null, "fourth_percent": 0, "nitrogen": 0}, "nominal_atomic_percent": {"Al": 21.93, "B": 4.91, "O": 62.19, "Si": 10.96}, "method": "One cell of this glass, which learned potentials quenched from the melt and DFT then relaxed. One cell's values scatter about the glass's. Springs kept the hot anions from pairing. So fast a quench leaves more disorder than a real glass has, and the composition may really crystallise or unmix. VASP then calculated the cells in r²SCAN+rVV10 at one k-point, without spin. A cell counts as relaxed if no force is over 0.15 eV/Å. A learned potential proposes how the ions follow a strain or a field, and directions in which it slides are pinned. That can leave one cell's modulus a fifth too high. The moduli are Voigt's averages, an upper bound. Neighbours are counted within 1.32 times the cation's usual distance to its three nearest anions, and their means are over the cations. The mean bond length averages each kind of bond's median. The formation energy is from the elements' crystals and molecules, whose runs had their own cutoff and k-meshes, with no correction. The electrons' responses are plain r²SCAN's. The spectrum is of independent electrons on a finer mesh, with the empty bands raised by HSE06's shift. Tauc's line is fitted where α is 30,000 to 200,000 per cm, and no gap is given where it ends well below the cells' lowest transitions. The index is at 633 nm, from ε∞ in a finite field, with that spectrum's dispersion.", "check_against_measurements": {"summary": "Against measurements on dense films and bulk glasses of oxides and oxynitrides, this method's mean error, and its root-mean-square error in a change, were: density 1% low and 5% (45 cases); Young's modulus 18% low and 21% (29 cases); index 1% high and 3% (34 cases); dielectric constant κ 3% low and 37% (76 cases); Tauc gap 13% low and 23% (31 cases, and 1 with no value). Over amorphous materials of all sorts, they were 1% high and 2% for 50 bond lengths, and 1% high and 13% for 53 coordination numbers. No formation energy or thermal conductivity was compared.", "properties": {"density": {"bar": "met", "least_change_taken_as_resolved": "12%"}, "Young's modulus": {"bar": "missed, with an error in a change of 21% (23% among films), against a bar of 11% and 64% for predicting no change", "least_change_taken_as_resolved": "26%"}, "refractive index": {"bar": "missed, with an error in a change of 4.1% among films, against a bar of 3.5% and 19% for predicting no change", "least_change_taken_as_resolved": "7%"}, "dielectric constant κ": {"bar": "missed, with an error in a change of 37% (45% among films), against a bar of 15% and 90% for predicting no change", "least_change_taken_as_resolved": "57%"}, "Tauc gap": {"bar": "missed, with an error in a change of 23%, against a bar of 9% and 39% for predicting no change", "least_change_taken_as_resolved": "26%"}, "mean bond length": {"bar": "missed, with an error in a change of 2.7% among films, against a bar of 2% and 22% for predicting no change", "least_change_taken_as_resolved": "4%"}, "mean coordination number": {"bar": "missed, with an error in a change of 13% (15% among films), against a bar of 10% and 69% for predicting no change", "least_change_taken_as_resolved": "17%"}}}, "atoms_in_the_cell": {"Al": 23, "B": 5, "O": 64, "Si": 11}, "density_g_per_cm3": 2.589, "youngs_modulus_gpa": 88.83, "mean_coordination": 4.256, "mean_bond_length_angstrom": 1.723, "formation_energy_ev_per_atom": -3.006, "static_dielectric_constant": 5.612, "refractive_index": 1.557, "tauc_gap_ev": 6.093, "bulk_modulus_gpa": 64.664, "shear_modulus_gpa": 34.944, "electronic_dielectric_constant": 2.395, "hse06_gap_between_levels_at_gamma_ev": 6.064, "failures": [], "structure_from_the_learned_potential": {"cubic_cell_side_angstrom": 10.901, "positions_angstrom": {"Al": [[10.889, 3.652, 4.501], [4.715, 3.794, 2.276], [0.128, 4.276, 9.926], [6.146, 5.995, 9.544], [4.839, 4.678, 7.508], [8.185, 4.898, 0.116], [4.84, 1.23, 0.483], [9.701, 6.572, 3.377], [5.481, 1.919, 6.097], [2.367, 3.571, 5.702], [7.66, 3.875, 6.182], [0.325, 10.874, 5.72], [10.663, 2.964, 7.543], [2.131, 2.894, 2.654], [9.894, 3.698, 1.963], [2.577, 0.849, 6.742], [9.105, 2.094, 10.216], [8.195, 1.225, 6.849], [4.126, 7.844, 0.238], [7.836, 2.285, 3.819], [10.253, 1.132, 2.213], [6.079, 3.482, 10.395], [5.234, 8.973, 9.012]], "B": [[9.307, 0.258, 4.387], [10.123, 7.835, 9.355], [6.697, 7.552, 4.091], [4.598, 8.723, 3.019], [2.687, 9.563, 4.539]], "O": [[8.362, 0.957, 8.921], [6.402, 10.097, 9.522], [8.019, 5.893, 9.416], [8.358, 0.542, 3.483], [10.006, 9.111, 9.82], [3.804, 2.336, 3.015], [5.655, 6.283, 7.63], [2.967, 4.294, 1.859], [4.984, 2.977, 0.767], [1.493, 6.896, 6.302], [9.256, 0.219, 5.794], [4.091, 7.032, 5.691], [7.307, 2.036, 5.496], [7.717, 4.199, 4.419], [9.959, 4.59, 0.37], [0.261, 9.282, 6.385], [7.851, 3.339, 10.148], [10.726, 6.885, 10.18], [5.863, 3.659, 6.532], [0.569, 3.84, 6.205], [5.112, 0.834, 4.767], [10.315, 4.816, 8.392], [3.258, 0.125, 8.147], [9.002, 2.798, 6.978], [1.78, 8.562, 4.362], [8.178, 4.592, 1.983], [3.658, 9.169, 9.908], [8.272, 5.386, 6.827], [6.632, 7.51, 5.441], [9.625, 7.403, 8.156], [6.413, 0.956, 7.425], [3.933, 9.451, 3.995], [0.592, 2.542, 1.903], [3.171, 4.902, 7.015], [5.894, 8.225, 3.27], [6.261, 2.469, 3.027], [1.777, 4.405, 10.35], [7.73, 6.667, 3.514], [1.53, 2.771, 4.28], [4.084, 8.492, 1.812], [5.221, 8.825, 7.312], [9.826, 7.249, 1.795], [3.339, 0.753, 10.754], [9.175, 2.123, 1.119], [9.627, 2.651, 3.619], [10.439, 4.944, 3.355], [0.984, 8.649, 0.75], [0.809, 1.309, 6.848], [10.615, 2.583, 9.348], [5.933, 1.625, 9.985], [2.273, 10.682, 5.31], [10.296, 7.42, 4.716], [2.62, 5.026, 4.668], [3.527, 6.251, 0.109], [6.428, 5.177, 0.219], [5.186, 0.357, 1.959], [3.536, 2.291, 6.344], [1.256, 10.462, 9.77], [1.253, 6.124, 1.396], [10.491, 10.843, 0.958], [10.627, 0.175, 3.942], [5.546, 7.577, 10.033], [5.269, 4.381, 9.13], [5.615, 5.107, 2.973]], "Si": [[9.073, 5.86, 8.117], [2.802, 6.075, 5.862], [6.748, 0.635, 9.006], [2.842, 10.624, 9.648], [0.219, 7.222, 0.86], [0.21, 9.828, 10.824], [5.11, 1.298, 3.253], [2.404, 5.27, 0.64], [5.415, 7.474, 6.513], [0.655, 8.038, 5.472], [7.191, 5.099, 3.175]]}}, "structure_relaxed_by_dft": {"cubic_cell_side_angstrom": 10.879, "positions_angstrom": {"Al": [[10.863, 3.644, 4.492], [4.706, 3.784, 2.289], [0.134, 4.264, 9.909], [6.135, 5.988, 9.522], [4.831, 4.665, 7.49], [8.169, 4.891, 0.117], [4.822, 1.233, 0.488], [9.68, 6.562, 3.38], [5.474, 1.911, 6.086], [2.364, 3.567, 5.689], [7.653, 3.855, 6.169], [0.319, 10.855, 5.716], [10.65, 2.947, 7.528], [2.124, 2.884, 2.647], [9.871, 3.69, 1.959], [2.58, 0.851, 6.721], [9.091, 2.087, 10.208], [8.18, 1.211, 6.838], [4.122, 7.83, 0.226], [7.818, 2.277, 3.807], [10.229, 1.131, 2.214], [6.064, 3.475, 10.38], [5.222, 8.959, 8.987]], "B": [[9.284, 0.242, 4.372], [10.093, 7.827, 9.327], [6.694, 7.546, 4.079], [4.594, 8.715, 3.002], [2.676, 9.546, 4.528]], "O": [[8.351, 0.954, 8.917], [6.394, 10.07, 9.516], [8.006, 5.879, 9.392], [8.335, 0.534, 3.467], [9.972, 9.105, 9.794], [3.789, 2.316, 3.013], [5.642, 6.274, 7.613], [2.965, 4.279, 1.859], [4.972, 2.976, 0.774], [1.488, 6.878, 6.301], [9.242, 0.213, 5.783], [4.085, 7.029, 5.673], [7.296, 2.025, 5.485], [7.7, 4.183, 4.41], [9.939, 4.574, 0.367], [0.271, 9.27, 6.394], [7.835, 3.329, 10.132], [10.696, 6.875, 10.156], [5.857, 3.65, 6.515], [0.563, 3.839, 6.192], [5.11, 0.813, 4.768], [10.303, 4.808, 8.378], [3.261, 0.133, 8.128], [8.983, 2.786, 6.977], [1.766, 8.542, 4.356], [8.157, 4.579, 1.977], [3.649, 9.154, 9.883], [8.262, 5.367, 6.802], [6.628, 7.501, 5.428], [9.6, 7.395, 8.123], [6.4, 0.95, 7.418], [3.922, 9.436, 3.981], [0.588, 2.54, 1.895], [3.164, 4.89, 6.996], [5.9, 8.226, 3.256], [6.238, 2.467, 3.028], [1.782, 4.378, 10.328], [7.723, 6.654, 3.507], [1.524, 2.764, 4.273], [4.085, 8.48, 1.795], [5.222, 8.827, 7.286], [9.808, 7.24, 1.8], [3.32, 0.758, 10.74], [9.144, 2.122, 1.131], [9.607, 2.639, 3.619], [10.416, 4.934, 3.35], [0.979, 8.637, 0.738], [0.812, 1.317, 6.838], [10.595, 2.575, 9.333], [5.913, 1.625, 9.969], [2.265, 10.669, 5.299], [10.26, 7.409, 4.726], [2.625, 5.018, 4.644], [3.527, 6.236, 0.1], [6.414, 5.175, 0.223], [5.178, 0.346, 1.952], [3.536, 2.295, 6.324], [1.246, 10.445, 9.737], [1.252, 6.106, 1.387], [10.461, 10.83, 0.952], [10.611, 0.17, 3.931], [5.539, 7.566, 10.006], [5.264, 4.373, 9.11], [5.596, 5.102, 2.989]], "Si": [[9.058, 5.846, 8.093], [2.799, 6.067, 5.843], [6.736, 0.631, 9.0], [2.834, 10.608, 9.627], [0.217, 7.208, 0.856], [0.2, 9.817, 10.793], [5.094, 1.28, 3.253], [2.409, 5.252, 0.637], [5.409, 7.468, 6.496], [0.648, 8.022, 5.477], [7.177, 5.091, 3.172]]}}, "run_times": ["melt and quench on the learned potential PET-MAD-S 1.6 (with VASP's single points, to correct its pressure), 6 runs (98 to 103 atoms): 5,914 to 6,468 s each on 4 vCPUs (AMD EPYC).", "r²SCAN+rVV10 relaxation in VASP, 6 runs (98 to 103 atoms): 187 to 350 s each on 16 vCPUs (AMD EPYC, Intel Xeon).", "r²SCAN response to a field in VASP, 4 runs (98 to 103 atoms): 509 to 1,996 s each on 16 vCPUs (AMD EPYC, Intel Xeon).", "r²SCAN response to a field in VASP (again, by damped steps, as the Born charges had missed their sum rule) (98 atoms): 1,725 s on 16 vCPUs (AMD EPYC).", "r²SCAN+rVV10 force constants in VASP, 4 runs (98 to 103 atoms): 390 to 601 s each on 16 vCPUs (AMD EPYC, Intel Xeon).", "r²SCAN+rVV10 elastic constants in VASP, 5 runs (98 to 103 atoms): 752 to 2,762 s each on 16 vCPUs (AMD EPYC, Intel Xeon).", "HSE06 levels in VASP, 4 runs (98 to 103 atoms): 95 to 127 s each on 16 vCPUs (AMD EPYC, Intel Xeon).", "r²SCAN optical spectrum in VASP, 4 runs (98 to 103 atoms): 348 to 557 s each on 16 vCPUs (AMD EPYC, Intel Xeon).", "r²SCAN+rVV10 elastic constants in VASP, with no result: 677 s on 16 vCPUs (AMD EPYC)."]}